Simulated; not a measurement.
{"formula": "Ni6GaGe", "space_group": "P4/mmm", "property": "relaxed structure and formation energy", "method": {"name": "r²SCAN", "program": "dft", "known_error": "On magnetic metals in our tests, it missed measured formation enthalpies by 0.08 eV per atom and volumes by 2% on average. Its competing phases and elements may have used any of our builds. Put on one zero, their energies agreed within 0.13 meV per atom in nine of ten, but about one magnetic run in fifty ended in another state."}, "notes": ["A learned potential took the relaxation's first steps, and DFT finished it. No distortion of lower symmetry was looked for, except any that an order of spins or orbitals brings, so the crystal may be unstable against one.", "The hull is built from a list of measured and predicted phases of these elements, in the same method. Most of those were relaxed by a learned potential and then loosely by DFT, which in a few left the potential's cell as it was.", "In our tests the cohesive energies of 22 transition metals missed by 0.4 eV per atom on average, and a compound carries its elements' errors in proportion.", "The states at the Fermi level are averaged over about 0.1 eV.", "A label such as Ni1 counts that element's sites, in the structure's order.", "The formation energy is relative to ferromagnetic fcc Ni, α-Ga and diamond Ge."], "caution": "Some of these results are doubtful; see the notes after them.", "values": {"formation_energy_eV_per_atom": -0.263, "energy_above_hull_meV_per_atom": 0, "cohesive_energy_eV_per_atom": 4.59, "band_gap_eV": 0.0, "states_at_fermi_level_per_eV_per_atom": 0.63, "unenhanced_sommerfeld_coefficient_mJ_per_K2_per_mol_of_atoms": 1.5, "density_g_per_cm3": 9.29, "volume_Å3_per_atom": 11.05, "magnetic_order": "ferromagnetic", "kind_of_order_is_decided_in_this_method": true, "net_moment_μB_per_formula_unit": 1.29, "dimensions_of_bonding": 3, "is_polar": false, "nearest_neighbours_Å": {"Ni–Ni": 2.49, "Ni–Ga": 2.5, "Ni–Ge": 2.5}, "neighbours": {"Ni1": "2 Ga at 2.50 Å, 2 Ge at 2.50 Å and 8 Ni at 2.50 Å [cuboctahedron]", "Ni2": "8 Ni (2 at 2.49, 4 at 2.50 and 2 at 2.51 Å), 2 Ge at 2.50 Å and 2 Ga at 2.50 Å [cuboctahedron]", "Ga": "12 Ni at 2.50 Å [cuboctahedron]", "Ge": "12 Ni at 2.50 Å [cuboctahedron]"}, "shortest_distances_of_other_pairs_Å": {"Ga–Ga": 3.54, "Ga–Ge": 3.54, "Ge–Ge": 3.54}, "lowest_mixture_of_other_formulas": [{"formula": "Ni9GaGe2", "space_group": "P4/mmm", "share_of_atoms": 0.5, "formation_energy_eV_per_atom": -0.257, "structure_is_from": "Alexandria"}, {"formula": "Ni9Ga2Ge", "space_group": "P4/mmm", "share_of_atoms": 0.5, "formation_energy_eV_per_atom": -0.268, "structure_is_from": "Alexandria"}], "energy_above_that_mixture_meV_per_atom": 0}, "structure": {"cell": {"a": 5, "c": 3.536}, "sites": [["Ni", "2e", 0, 0.5, 0.5], ["Ni", "4j", 0.2505, 0.2505, 0], ["Ga", "1b", 0, 0, 0.5], ["Ge", "1d", 0.5, 0.5, 0.5]], "relaxed_in": "r²SCAN", "before_relaxation": {"source": "a calculated one from the Alexandria database", "space_group": "P4/mmm", "cell": {"a": 5.06, "c": 3.582}, "sites": [["Ni", "2e", 0, 0.5, 0.5], ["Ni", "4j", 0.2506, 0.2506, 0], ["Ga", "1b", 0, 0, 0.5], ["Ge", "1d", 0.5, 0.5, 0.5]]}}, "notes_on_the_results": {"notes": ["Another structure of this formula, one built by analogy with a form of Pt₆GaGe, in space group Fm-3m, lies 2 meV per atom above the crystal, which counts as a tie, and has nearly the same volume.", "DFT often gives a metal weak moments that the real one lacks, so this one's may not be real."]}, "run_times": {"relaxation_and_ground_state": ["The learned potential PET-OMat, first guess at the structure, which DFT may not use (8 atoms): 8 s on 4 vCPUs (AMD EPYC).", "r²SCAN single point, 13 runs: from 9 s (8 atoms, 175 k-points, spin-polarised) to 60 s (16 atoms, 256 k-points, spin-polarised, light settings) on 4 vCPUs (AMD EPYC), summing to 5.7 min.", "r²SCAN single point, 7 runs (spin-polarised, light settings): from 12 s (8 atoms, 504 k-points) to 25 s (16 atoms, 252 k-points) on 16 vCPUs (AMD EPYC), summing to 1.9 min.", "r²SCAN relaxation (8 atoms, 432 k-points, spin-polarised, 6 steps): 11 s on 16 vCPUs (AMD EPYC).", "r²SCAN single point with band energies (8 atoms, 980 k-points, bands at 249 k-points, spin-polarised): 18 s on 16 vCPUs (AMD EPYC).", "Together these used 62 vCPU-minutes."]}}